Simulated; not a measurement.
{"formula": "KNbOBr2Cl2", "space_group": "C2", "property": "orbital make-up of the electronic states", "method": {"name": "r²SCAN+rVV10, with Löwdin's projections of the states", "program": "our DFT code", "known_error": "In our tests on 61 crystals, our DFT code and VASP agreed within 0.05 eV on a centre and 1 point on a share nine times in ten, but another choice of orbitals often changes a share by 10 to 60% of itself, and typically moves a centre by 0.1 eV, or by 0.3 for an early metal's d and 0.7 for a metal's p."}, "notes": ["Our DFT code projects the states on free atoms' orbitals, made orthogonal by Löwdin's method, and our own script averages over energy, so counts and shares are approximate.", "A shell's centre is the mean energy of the middle 80% of its filled states, over all its element's atoms, and its marks are the means around their 10% and 90% points. Its count includes its share of the bonds, so a formally empty shell has one too.", "What a shell has below the lowest energy that is counted, as in the 2s bands of N, O and F, is left out, so its count can be short.", "Energies are from the valence-band top, and states are counted down to −12 eV, or −17 for K 3p. A shell may have gaps between its marks, so its centre is a mean and needn't be a level. Weight in a distant band can pull a mark far out, and the centre too.", "The shares of the highest filled and the lowest empty state are means over any states that are degenerate with them. Those within 0.3 eV can differ, since a flatter band nearby can outweigh that state.", "The rest of the states lies in shells that aren't named, such as most elements' outer s, or in no orbital, as between the atoms. Most metals' empty p shells aren't projected on, so their neighbours' counts and shares take in part of that weight.", "These states are calculated without spin–orbit coupling, which would split Br 4p.", "The remaining notes are on the crystal's structure and ground state.", "The gap of a halide in r²SCAN+rVV10 is typically 25 to 35% too narrow, by our tests."], "structure": {"cell": {"a": 12.692, "b": 3.994, "c": 7.377, "beta": 107.08}, "sites": [["K", "2a", 0, 0, 0], ["Nb", "2b", 0, 0.4368, 0.5], ["O", "2b", 0, 0.9961, 0.5], ["Br", "4c", 0.1526, 0.5066, 0.8126], ["Cl", "4c", 0.1332, 0.5051, 0.3309]], "relaxed_in": "r²SCAN+rVV10", "starting_structure": "a calculated one from the Open Quantum Materials Database"}, "values": {"filled_shells": {"K 3p": {"electrons_per_atom": 6.0, "centre_eV": -11.8, "lower_mark_eV": -11.9, "upper_mark_eV": -11.8}, "Nb 4d": {"electrons_per_atom": 2.9, "centre_eV": -3.22, "lower_mark_eV": -4.6, "upper_mark_eV": -1.8}, "O 2p": {"electrons_per_atom": 4.7, "centre_eV": -3.16, "lower_mark_eV": -4.9, "upper_mark_eV": -1.1}, "Br 4p": {"electrons_per_atom": 5.4, "centre_eV": -1.15, "lower_mark_eV": -2.9, "upper_mark_eV": -0.3}, "Cl 3p": {"electrons_per_atom": 5.4, "centre_eV": -1.83, "lower_mark_eV": -3.4, "upper_mark_eV": -0.6}}, "shares_within_0.3_eV_of_the_valence_band_top_percent": {"Br 4p": 78, "Cl 3p": 17, "O 2p": 3, "Nb 4d": 1, "the rest": 1}, "shares_within_0.3_eV_of_the_conduction_band_bottom_percent": {"Nb 4d": 71, "Cl 3p": 13, "Br 4p": 11, "the rest": 5}, "shares_of_the_highest_filled_state_percent": {"Br 4p": 93, "Cl 3p": 5, "Nb 4d": 1, "O 2p": 1, "the rest": 1}, "shares_of_the_lowest_empty_state_percent": {"Nb 4d": 72, "Cl 3p": 11, "Br 4p": 6, "the rest": 10}}, "ground_state": {"method": "r²SCAN+rVV10", "program": "our DFT code", "energy_above_hull_meV_per_atom": 1, "magnetic_order": "none"}, "notes_on_the_results": {"notes": ["The highest energy at which K 3p holds most of the states is −11.71 eV, and the next band begins 5.95 eV above that."]}, "run_times": {"this_property": ["Our DFT code, r²SCAN+rVV10 single point with density of states (7 atoms, 196 k-points, 1,800-point k-mesh for the density of states): 47 s on 16 vCPUs (Intel Xeon)."]}}